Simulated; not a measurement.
{"formula": "KAm2Cl8", "space_group": "P-1", "property": "relaxed structure and formation energy", "method": {"name": "r²SCAN+rVV10", "program": "dft", "known_error": "On compounds of Pa to Cm in our tests, with or without rVV10, it missed over 50 measured formation enthalpies by 0.07 to 0.08 eV per atom and 147 volumes by 2.2% on average."}, "notes": ["DFT took every step of the relaxation. No distortion of lower symmetry was looked for, except any that an order of spins or orbitals brings, so the crystal may be unstable against one.", "The values with spin–orbit coupling rest on a further run, with no atom moved and the spins started along c. All the others leave it out. With Pa to Cm we haven't tested the coupling's effect on the formation energy against measurement, and it can differ much between functionals and between programs.", "The hull is built from a list of measured and predicted phases of these elements, in the same method. Most of those were relaxed by a learned potential and then loosely by DFT, which in a few left the potential's cell as it was.", "In our tests the cohesive energies of Th to Cm missed by up to 1 eV per atom.", "The density takes Am's mass number as 243.", "A label such as Cl1 counts that element's sites, in the structure's order.", "The formation energy is relative to bcc K, double hcp Am (antiferromagnetic in r²SCAN+rVV10, unlike the real metal) and Cl₂ molecules.", "Nearly all the compounds of Am from which the hull is built are copies of like elements' compounds, so a missing competing phase is likelier than usual.", "A partly filled 5f shell has several states in r²SCAN, and a calculation can end in one that is up to 0.1 eV per atom above the lowest, with another gap and another ranking of the magnetic orders. An order of the 5f electrons can distort a crystal far more here than it really does: in our tests it strained a cubic one by 3.5%. In our tests against measurement, r²SCAN bound trivalent americium too weakly, by about 0.8 eV for each Am atom, and tetravalent by 0.4. So it can make americium divalent where it really isn't.", "The moments on americium are the spins alone, without the orbital moment, which opposes the spin and is usually as large or larger. The real moments on americium, and their order, may be quite different, or they may vanish.", "Americium has no stable isotope, so this crystal is radioactive.", "r²SCAN+rVV10 can give a metal moments that are too large, or that the real one lacks, and can choose the wrong order."], "caution": "Some of these results are doubtful; see the notes after them.", "structure": {"cell": {"a": 6.556, "b": 6.661, "c": 7.884, "alpha": 74.04, "beta": 81.67, "gamma": 78.5}, "sites": [["K", "1a", 0, 0, 0], ["Am", "2i", 0.3014, 0.3234, 0.4428], ["Cl", "2i", 0.0857, 0.7373, 0.3903], ["Cl", "2i", 0.1561, 0.3198, 0.1605], ["Cl", "2i", 0.3652, 0.9381, 0.6925], ["Cl", "2i", 0.404, 0.425, 0.7217]], "relaxed_in": "r²SCAN+rVV10", "before_relaxation": {"source": "a guess, made by putting other elements into another crystal's structure, with its cell estimated from like compounds, by learned potentials and a fit to DFT's volumes", "space_group": "C2/m", "cell": {"a": 10.87, "b": 8.48, "c": 7.898, "beta": 102.84}, "sites": [["K", "2a", 0, 0, 0], ["Am", "4i", 0.3151, 0, 0.5538], ["Cl", "4i", 0.2285, 0, 0.8272], ["Cl", "4i", 0.4292, 0, 0.2857], ["Cl", "8j", 0.1267, 0.1891, 0.3618]]}}, "values": {"formation_energy_eV_per_atom": -2.155, "energy_above_hull_meV_per_atom": 51, "cohesive_energy_eV_per_atom": 3.67, "band_gap_eV": 0.0, "states_at_fermi_level_per_eV_per_atom": 0.21, "unenhanced_sommerfeld_coefficient_mJ_per_K2_per_mol_of_atoms": 0.5, "density_g_per_cm3": 4.16, "volume_Å3_per_atom": 29.35, "magnetic_order": "ferromagnetic", "kind_of_order_is_decided_in_this_method": false, "net_moment_μB_per_formula_unit": 11.0, "formation_energy_with_spin_orbit_eV_per_atom": -2.196, "band_gap_with_spin_orbit_eV": 0.0, "states_at_fermi_level_with_spin_orbit_per_eV_per_atom": 0.33, "dimensions_of_bonding": 3, "is_polar": false, "nearest_neighbours_Å": {"Am–Cl": 2.55, "K–Cl": 3.15}, "neighbours": {"K": "6 Cl (2 at 3.15, 2 at 3.16 and 2 at 3.20 Å)", "Am": "7 Cl at 2.55 to 2.79 Å", "Cl1": "2 Am at 2.74 and 2.79 Å (102° apart) and 1 K at 3.16 Å", "Cl2": "1 Am at 2.55 Å and 1 K at 3.15 Å", "Cl3": "2 Am at 2.77 and 2.79 Å (108° apart) and 1 K at 3.20 Å", "Cl4": "2 Am at 2.68 and 2.76 Å (100° apart)"}, "lowest_mixture_of_other_formulas": [{"formula": "AmCl3", "space_group": "P6_3/m", "share_of_atoms": 0.545, "formation_energy_eV_per_atom": -2.402}, {"formula": "K2AmCl5", "space_group": "Pnma", "share_of_atoms": 0.364, "formation_energy_eV_per_atom": -2.411, "structure_is_by_analogy": true}, {"formula": "Cl2", "space_group": "Cmce", "share_of_atoms": 0.091, "formation_energy_eV_per_atom": -0.207, "structure_is_from": "the Materials Project"}], "energy_above_that_mixture_meV_per_atom": 51}, "notes_on_the_results": {"notes": ["The states at the Fermi level are averaged over about 0.1 eV. Its bands overlap so little that this average may be what gives it most of them, so they and the Sommerfeld coefficient are only rough.", "The crystal's relaxation began in space group C2/m with 11 atoms in the primitive cell, and didn't keep that symmetry.", "Through its 7 Cl, Am shares edges with 3 Am. That count leaves out K.", "Another structure of this formula, one built by analogy with a form of KCe₂Cl₈, in space group C2/m, lies 28 meV per atom below the crystal. That structure has a formation energy of −2.183 eV per atom and 25.1 Å³ per atom, and is listed with 11 atoms in its primitive cell. On its own mesh of k-points, that structure's gap is zero in r²SCAN+rVV10 (a full calculation may find another magnetic order, and a gap that differs by about 1 eV).", "The magnetic order is undecided, since the lowest states are too close to rank with confidence.", "Any gap is under 0.05 eV, as the valence and conduction bands touch or nearly do. They are at most 0.03 eV apart. r²SCAN puts the filled 5f levels of americium too high and the empty ones too low, which can close a gap, and then makes its magnetic order unreliable. Such salts are usually insulators, so the real crystal may well have a gap.", "With spin–orbit coupling any gap is at most 0.03 eV."]}, "run_times": {"relaxation_and_ground_state": ["r²SCAN+rVV10 single point (11 atoms, 32 k-points, spin-polarised): 45 s on 4 vCPUs (AMD EPYC).", "r²SCAN+rVV10 single point, 31 runs (spin-polarised): from 12 s (11 atoms, 96 k-points, light settings) to 9.7 min (22 atoms, 160 k-points) on 16 vCPUs, summing to 32 min.", "r²SCAN+rVV10 relaxation, 6 runs (spin-polarised): from 37 s (11 atoms, 147 k-points, 2 steps) to 5.5 min (22 atoms, 32 k-points, 16 steps) on 16 vCPUs (AMD EPYC), summing to 17 min.", "r²SCAN+rVV10 single point with band energies, 3 runs (11 atoms, 320 k-points, spin-polarised): from 61 s (bands at 52 k-points) to 2.7 min (bands at 7 k-points) on 16 vCPUs, summing to 5.2 min.", "r²SCAN+rVV10 single point with density of states (11 atoms, 75 k-points, 600-point k-mesh for the density of states, spin-polarised): 98 s on 16 vCPUs (Intel Xeon).", "r²SCAN+rVV10+SOC single point with density of states (11 atoms, 75 k-points, 600-point k-mesh for the density of states): 4.0 min on 16 vCPUs (AMD EPYC).", "r²SCAN+rVV10+SOC single point with band energies (11 atoms, 75 k-points, bands at 18 k-points): 5.8 min on 16 vCPUs (Intel Xeon).", "Together these used 18 vCPU-hours."]}}